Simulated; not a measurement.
{"formula": "Sc3RhGa3Sn2", "space_group": "P-62m", "property": "optical response and colour of a metal", "method": {"name": "r²SCAN", "program": "dft", "known_error": "In our tests on 21 metals, its reflectance near 633 nm missed the measured one by 4 percentage points in the median, but by 19 to 28 in copper, TiN and AuAl₂, and in an earlier test by 38 in VN."}, "notes": ["The spectrum is that of independent particles, without local fields or spin–orbit coupling. The free electrons' damping isn't calculated, but taken as 0.1 eV. The transitions between bands are smeared by 0.1 eV, and their lifetimes, which would smooth peaks and dips, are left out.", "A reflectance is a flat surface's at normal incidence, and the colour is that of its mirror reflection in daylight. They and ε are means over polarisations. The film is free-standing and has that mean ε, and the sunlight is AM1.5G. The sphere is far smaller than the wavelength, and a value for a range is a mean over photon energy. The dip is the lowest clear local minimum from 390 to 750 nm, and its place is only rough.", "The lowest plasmon is taken as the first energy at which ε₁ rises through zero with an ε₂ under 2, or under 5 if that zero is sharp. The strongest peak of energy loss can lie far higher. Over 8 eV ε₁ often grazes zero, so the plasmon can be many eV wide, and another zero could have counted. Its energy hasn't been tested against measurement."], "values": {"unscreened_plasma_energy_of_free_electrons_eV": 2.97, "polarisation_of_plasmon_and_onset": "none, as they are those of the mean ε", "lowest_plasmon_eV": 14.75, "interband_onset_eV": null, "reflectance_percent": {"450 nm": 52, "550 nm": 48, "633 nm": 53, "650 nm": 53}, "permittivity_at_633_nm": {"ε1": 6.8, "ε2": 23}, "dip_in_reflectance": {"wavelength_nm": 570, "reflectance_percent": 47}, "interband_ε2": {"0.5 eV": 18, "0.75 eV": 12, "1 eV": 18, "1.25 eV": 19, "1.5 eV": 23, "2 eV": 21, "3 eV": 20, "5 eV": 9.1}, "colour_CIELAB": {"L*": 76, "a*": 0, "b*": -2, "C*": 2}, "sunlight_absorbed_by_an_opaque_piece_percent": 49, "daylight_through_a_10_nm_film_percent": 21, "width_of_hyperbolic_range_eV": 0.0, "absorption_of_a_small_sphere_in_water_um2_per_um3": {"400 to 700 nm": 9.9, "700 to 1350 nm": 3.3}, "mean_interband_ε2_from_800_to_2500_nm": 17}, "structure": {"cell": {"a": 6.983, "c": 4.137}, "sites": [["Sc", "3f", 0.3875, 0, 0], ["Rh", "1a", 0, 0, 0], ["Ga", "3g", 0.7724, 0, 0.5], ["Sn", "2d", "1/3", "2/3", 0.5]], "relaxed_in": "r²SCAN", "starting_structure": "a calculated one from the Alexandria database"}, "ground_state": {"method": "r²SCAN", "program": "dft", "energy_above_hull_meV_per_atom": 44, "magnetic_order": "none"}, "notes_on_the_results": {"notes": ["The mean ε₁ first rises through zero at 0.61 eV, but with an ε₂ of 16 that is too damped to count as a plasmon. The lowest zero that is sharp, or has little loss, is the plasmon at 14.75 eV.", "Up to 8 eV, the mean ε₂ of the transitions between bands has local peaks of 28 at 1.7 eV, 28 at 2.5 eV and 23 at 3.2 eV. It is already over 1 at 0.3 eV, the lowest energy that is looked at, so no onset is given. A clear window, in which it stays under 1 just above the plasmon, is looked for only where the plasmon lies under 5 eV.", "At 633 nm, by axis, ε is 10 + 22i across c and −0.42 + 25i along c. Depending on the polarisation, it reflects 50% across c and 58% along c, a contrast of 7 points by the unrounded values.", "Between 0.5 and 5 eV, a small sphere of it in water absorbs with its most prominent peak at 2.09 eV, where its cross-section for each volume is 8.9 μm² per μm³ and ε is 1.1 + 17i for the polarisation that absorbs most. By 5 eV that cross-section has risen further, to 58. The sphere's plasmon needs ε₁ near −3.5 and a small ε₂.", "From 3.98 eV to 4.14 eV, ε₁ is negative for one polarisation and positive for another, and that is the widest of several such stretches. But to count as hyperbolic it has to be larger in size than ε₂ in both, and no such range is 0.05 eV wide. Within that stretch it comes nearest at 4.04 eV, where ε is −6.1 + 15i across c and 0.94 + 13i along c."]}, "run_times": {"this_property": ["r²SCAN single point with independent-particle optics (9 atoms, 539 k-points, 132 bands, k·p interpolation between the k-points): 94 s on 4 vCPUs (AMD EPYC)."]}}